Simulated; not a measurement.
{"formula": "Ba2LaAg5S6", "space_group": "C2/m", "property": "Bader charges", "method": {"name": "r²SCAN, with Bader's analysis of the density", "program": "our DFT code", "known_error": "In our tests on over 100 crystals, our DFT code's and VASP's mean charges of an element differed by 0.01 e in the median, and by about 0.3 e at most, in perchlorates, where our DFT code's match a calculation with all the electrons."}, "notes": ["Sites are numbered by element in the order of the structure's list, and are given only where an element's atoms differ by 0.05 e or more.", "A Bader charge is not an oxidation state: in a salt it's usually smaller, and in an alloy it also counts how the atoms share the space.", "Our own script averages the atoms' charges, and gives any maximum of the density on a bond between two like atoms of a non-metal or metalloid to those atoms.", "The remaining notes are on the crystal's structure and ground state.", "r²SCAN puts Cu's and Ag's filled d levels too high, so such a compound's gap is typically 0.6 to 1.1 eV too narrow, and can close."], "structure": {"cell": {"a": 14.029, "b": 4.266, "c": 11.261, "beta": 94.73}, "sites": [["Ag", "2a", 0, 0, 0], ["Ag", "4i", 0.0196, 0, 0.2533], ["Ag", "4i", 0.3562, 0, 0.0358], ["Ba", "4i", 0.2509, 0, 0.709], ["La", "2d", 0, 0.5, 0.5], ["S", "4i", 0.1322, 0, 0.4477], ["S", "4i", 0.1581, 0, 0.0996], ["S", "4i", 0.4141, 0, 0.2574]], "relaxed_in": "r²SCAN", "starting_structure": "a measured one from the Crystallography Open Database"}, "values": {"mean_charges_e": {"Ag": 0.33, "Ba": 1.49, "La": 1.89, "S": -1.09}, "charges_of_unlike_sites_e": {"Ag1": 0.3, "Ag2": 0.31, "Ag3": 0.38, "S1": -1.27, "S2": -0.92, "S3": -1.08}, "mean_basin_volumes_Å3": {"Ag": 20.3, "Ba": 26.4, "La": 20.8, "S": 26.8}}, "ground_state": {"method": "r²SCAN", "program": "our DFT code", "energy_above_hull_meV_per_atom": 0, "magnetic_order": "none"}, "run_times": {"this_property": ["Our DFT code, r²SCAN single point with Bader charges (14 atoms, 120 k-points): 33 s on 4 vCPUs (Intel Xeon)."]}}